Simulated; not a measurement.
{"formula": "Cs2TiP4O13", "space_group": "P-1", "property": "elastic stiffness", "method": {"name": "r²SCAN, from the stresses under strains of about 1% with the atoms relaxed, at 0 K", "program": "dft", "known_error": "In our tests of r²SCAN on semiconductors and insulators without moments, the bulk modulus was typically 6% from the measured one (167 crystals), and the shear modulus 4%, mostly too high (57)."}, "notes": ["The constants are the independent ones, in Voigt's notation, with x along a and y in the plane of a and b.", "The first three moduli are a polycrystal's, as Hill's means of Reuss's and Voigt's bounds, and they give the sound speeds and the Debye temperature. The hydrostatic bulk modulus is a single crystal's, in the limit of zero pressure. The minimum conductivity is Cahill's estimate of what vibrations alone would carry in the same solid fully disordered, at high temperature, and isn't the crystal's.", "An elastically stable crystal can still have unstable vibrations.", "The remaining notes are on the crystal's structure and ground state.", "In a wide-gap oxide of Ti, V, Nb, Ta, Mo or W, the gap in r²SCAN is typically 0 to 15% below the measured edge of absorption, by our tests."], "caution": "Some of these results are doubtful; see the notes after them.", "structure": {"cell": {"a": 5.151, "b": 8.012, "c": 15.839, "alpha": 84.51, "beta": 84.09, "gamma": 80.34}, "sites": [["Cs", "2i", 0.1771, 0.2449, 0.4886], ["Cs", "2i", 0.231, 0.1977, 0.9702], ["Ti", "2i", 0.0543, 0.4363, 0.2398], ["P", "2i", 0.1663, 0.9114, 0.695], ["P", "2i", 0.1845, 0.8207, 0.2134], ["P", "2i", 0.3768, 0.7272, 0.8511], ["P", "2i", 0.4793, 0.5939, 0.3367], ["O", "2i", 0.0134, 0.0981, 0.711], ["O", "2i", 0.0387, 0.2078, 0.2917], ["O", "2i", 0.0644, 0.6692, 0.1925], ["O", "2i", 0.2118, 0.5925, 0.8328], ["O", "2i", 0.2245, 0.4735, 0.673], ["O", "2i", 0.2386, 0.9429, 0.1413], ["O", "2i", 0.2887, 0.8091, 0.9312], ["O", "2i", 0.3133, 0.9209, 0.6106], ["O", "2i", 0.3223, 0.4602, 0.3117], ["O", "2i", 0.3296, 0.3507, 0.1544], ["O", "2i", 0.3513, 0.8688, 0.7706], ["O", "2i", 0.38, 0.66, 0.4199], ["O", "2i", 0.4423, 0.7462, 0.2601]], "relaxed_in": "r²SCAN", "starting_structure": "a measured one from the Crystallography Open Database"}, "values": {"bulk_modulus_GPa": 27.5, "shear_modulus_GPa": 18.4, "young_modulus_GPa": 45.2, "poisson_ratio": 0.23, "elastically_stable": true, "elastic_constants_GPa": {"C11": 82.8, "C12": 12.7, "C13": 19.2, "C22": 70.0, "C23": 5.5, "C33": 42.8, "C44": 10.0, "C55": 18.5, "C66": 25.3, "C14": 6.1, "C15": -10.8, "C16": -10.3, "C24": 2.2, "C25": 2.1, "C26": -9.9, "C34": 3.7, "C35": 0.4, "C36": -0.2, "C45": -2.3, "C46": -1.2, "C56": 8.5}, "density_g_per_cm3": 3.36, "hydrostatic_bulk_modulus_GPa": 24.9, "bulk_modulus_bounds_GPa": [24.9, 30.0], "shear_modulus_bounds_GPa": [15.5, 21.3], "universal_anisotropy_index": 2.1, "bulk_over_shear_modulus": 1.49, "young_moduli_along_x_y_z_GPa": [64.4, 62.2, 37.1], "linear_compressibilities_along_x_y_z_per_TPa": [7.14, 13.2, 19.8], "longitudinal_sound_speed_km_per_s": 3.94, "transverse_sound_speed_km_per_s": 2.34, "mean_sound_speed_km_per_s": 2.59, "debye_temperature_K": 307, "minimum_lattice_thermal_conductivity_W_per_m_K": 0.76}, "ground_state": {"method": "r²SCAN", "program": "dft", "energy_above_hull_meV_per_atom": 0, "magnetic_order": "none"}, "notes_on_the_results": {"notes": ["The crystal is so anisotropic that its polycrystal's shear modulus, and what follows from that, is only a rough guide."]}, "run_times": {"this_property": ["r²SCAN relaxation in a fixed cell for the elastic constants, 13 runs (40 atoms, 32 k-points): from 72 s to 2.0 min (both of those: 7 steps) on 16 vCPUs (Intel Xeon), summing to 20 min."]}}